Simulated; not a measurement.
{"property": "core-level binding energies and their shifts (XPS)", "surface": "hydroxylated α-Al₂O₃(0001), with 15.3 bridging OH per nm²", "species": "What this step leaves on the surface.", "step": "Co-reactant's ligand exchange, on hydroxylated α-Al₂O₃(0001), with 15.3 bridging OH per nm²: first AlCl₃ monomer binds at O–H and loses Cl as HCl; then the grafted group loses Cl as HCl to another O–H; and in this step H₂O replaces the grafted group's Cl with OH, releasing HCl", "equation": "(O)₂AlCl* + H₂O → (O)₂Al(OH)* + HCl", "notation": "A star marks what is bound to the surface. The atoms before a grafted atom count the surface's hydrogens that its ligands have taken, and it may be bonded to more.", "molecules": ["AlCl₃, aluminium trichloride", "H₂O, water", "HCl, hydrogen chloride"], "structure_from": "r²SCAN+rVV10 in our DFT code relaxed it, after a search with a learned potential. In that functional the step's energy is +0.55 eV, where a negative one is downhill. That doesn't show that the step occurs, and the product may have lower forms.", "series": ["Core levels after a step on several surfaces: first AlCl₃ monomer binds at X–H and loses Cl as HCl; then the grafted group loses Cl as HCl to another X–H; and in this step H₂O replaces the grafted group's Cl with OH, releasing HCl, changing the surface", "Core levels after a step on hydroxylated α-Al₂O₃(0001), with 15.3 bridging OH per nm²: first AlL₃ binds at O–H and loses L as HL; then the grafted group loses L as HL to another O–H; and in this step H₂O replaces the grafted group's L with OH, releasing HL, changing the ligand L", "Core levels after a step on hydroxylated α-Al₂O₃(0001), with 15.3 bridging OH per nm²: H₂O replaces one Cl of grafted AlCl₃ monomer, changing the number of ligands lost to the surface before"], "slab": "The slab was cut from the bulk crystal, with 4 Al–O₃–Al layers, of which the lowest is held. Each outer Al was replaced by three H. Its back is bare and relaxed. Here its cell has 50 Al, 85 O and 20 H in all, on 1.37 nm², which makes 0.73 of the added species per nm².", "definition": "A binding energy is the energy that takes one electron out of that atom's core shell, with the other electrons relaxed and the nuclei held, as in the main line of an X-ray photoelectron spectrum (XPS). It counts from the clean face's vacuum level, with the substrate's own lines held where they are on the clean face, as spectra are aligned in practice. A measured spectrum counts from the sample's Fermi level, and so lies several eV lower, so it's the distances between the lines here, the substrate's included, that compare with one. A shift is this line less the other, so that a positive one is a higher binding energy. Its initial-state part is the change in the depth of the shell's Kohn–Sham level without a hole, and its final-state part is the rest, which is negative where the hole is better screened. Satellites, multiplets and vibrations are left out.", "method": "Plane-wave PAW DFT in VASP 6.6.1, in r²SCAN, HSE06 and PBEsol, all on that one structure, with a cutoff of 450 eV, real-space projectors, Gaussian smearing of 0.05 eV, the Γ point, and the Coulomb kernel cut off across the vacuum. The PAW files are Al_GW, O and H. Each energy is the difference of two self-consistent total energies, with and without the hole (ΔSCF). The hole is spherical and has no spin, and the rest of the core is frozen. The runs have no spin. The electron leaves the slab. Our own classical correction turns the thin slab, with a hole in every cell, into a thick solid with one hole. It treats the hole as a charge in a layered dielectric (after Komsa and Pasquarello, Phys. Rev. Lett. 110, 095505, 2013), whose permittivity is the slab's own answer to a field in r²SCAN. With a hole the bands' fillings are held, with few or no empty bands, so VASP's warnings of too few bands and of their order are expected. The energy is minimised until a step gains under 3 meV, or for at most 16 steps (twice, if those still gain over 30), in PBEsol from the ground state's orbitals, and then in each other functional from the last one's. That aims at the state which grows out of the ground state, though where the hole pulls an empty level down, electrons can drift into it. Charges are Bader's, from critic2, and count the hole's own. They're only a rough guide to a shift, since a hole makes its atom's basin swell, and the border between two atoms of one element moves easily. So a species' gain of Bader electrons overstates what the hole draws from the slab, most of all where its atom is bonded to the surface. A bond here is a distance within about 0.4 Å of the sum of two covalent radii. For H that is 0.3 Å, so a line's fragment may be named without an H that bridges to the surface.", "scale": "The calculation gives only differences, so each functional is made to match one measured line of each element, which no shift depends on: Al 2p3/2 at 72.7 eV from the Fermi level in aluminium (as given by Preobrajenski et al., 2021), with HSE06 made to match r²SCAN on AlCl3 gas instead; O 1s at 539.9 eV in H2O gas (as given by Ozaki et al., 2016). ", "known_errors": "Our lab check was on OH, water and small molecules on oxides, half of them on TiO₂. r²SCAN missed 14 measured shifts between two lines of one element in one sample by 0.30 eV on average, or 11% of their mean size (HSE06 by 0.31 eV and PBEsol by 0.29 eV), and by 1.1 at most, and had the right sign in 14 of the 14 of 0.2 eV or more. It missed 4 distances between lines of unlike elements by 0.34 eV on average, or 0.16% (HSE06 by 0.26 eV and PBEsol by 0.53 eV), and by 0.5 at most. That met our own marks. It had no case like this one, with such a species on this sort of substrate, so these values' errors may be larger. The scale of Al is set in a metallic crystal, and carries over to other materials less well. On such scales r²SCAN's binding energies of gases were off from measurements by -0.1 to +0.1 eV for Sn, -1.2 to -0.3 eV for Ti, -1.1 to -0.3 eV for Cr, +0.3 to +0.4 eV for Fe and +0.2 to +0.9 eV for Co (at most 0.3%), and no other element was tested. A distance between such a line and another element's has that error too, and shifts between like compounds should be surer. On the molecules by which we chose the PAW files, r²SCAN's shifts differed on average from those of all-electron PySCF, whose whole core relaxes, by 0.15 eV for Al (6%; 6 molecules; 0.09 eV in the final-state part alone) and 0.03 eV for O (2%; 8 molecules; 0.05 eV in the final-state part alone). In tests on a few insulators and semiconductors, a line moved by 0.03 eV on average and 0.16 at most with the holes twice as far apart, at the same coverage (21 holes, in PBEsol); by 0.03 eV on average and 0.10 at most with a thicker slab (9 holes, in PBEsol); by 0.01 eV on average and 0.08 at most with a finer k-mesh (15 holes, in PBEsol); by 0.03 eV on average and 0.13 at most with a cutoff of 600 eV and exact projectors (9 holes, in r²SCAN). Between our thin slabs of one compound, the distance of the substrate's own lines from each other varies by up to about 0.4 eV (0.7 in SrTiO₃). No shift of a surface species from a free molecule was checked against measurements, and such a one also has the error of the face's vacuum level. The lines are for this coverage, and include the field of the species in the other cells. In three PBEsol tests outside metals, a quarter of the coverage moved a line by 0.14 to 0.37 eV, or 14 to 27% of the species' change to the vacuum level. A line also depends on its structure: bonds 0.02 Å shorter moved one molecule's Hf 4f by 0.22 eV.", "substrate": {"about": "Its own lines are of a hole on one atom near the clean slab's middle, which is only 4 Å under its outermost atoms, moved by their initial-state shifts to the mean of that element's atoms there.", "binding_energy_eV": {"Al 2p3/2": {"r²SCAN": 77.52, "HSE06": 77.42, "PBEsol": 77.28}, "O 1s": {"r²SCAN": 534.24, "HSE06": 534.16, "PBEsol": 534.34}}, "standard_deviation_of_those_atoms'_levels_in_r²SCAN_eV": {"Al": 0.13, "O": 0.04}, "electronic_permittivity_in_the_slab's_middle_in_r²SCAN": 3.2, "change_of_the_vacuum_level_from_the_clean_face's_in_r²SCAN_eV": 0.59}, "lines": [{"line": "Al 2p3/2", "atom": "Al1", "which_is": "Al in AlHO, bonded to O, and to 3 O of the surface", "atoms_like_it_with_itself": 1, "bond_lengths_ang": {"O": [1.72], "surface O": [1.73, 1.74, 1.86]}, "height_over_the_clean_face's_outermost_heavy_atom_ang": 0.7, "binding_energy_eV": {"r²SCAN": 77.48, "HSE06": 77.42, "PBEsol": 77.34}, "shifts": [{"from": "the substrate's own line", "eV": {"r²SCAN": -0.05, "HSE06": 0.0, "PBEsol": 0.05}, "initial-state_part_in_r²SCAN_eV": -0.62, "final-state_part_in_r²SCAN_eV": 0.57}, {"from": "free AlCl3's Al bonded to 3 Cl", "eV": {"r²SCAN": -5.16, "HSE06": -5.22, "PBEsol": -5.07}, "initial-state_part_in_r²SCAN_eV": -4.6, "final-state_part_in_r²SCAN_eV": -0.56}], "in_r²SCAN": {"bader_charge_without_and_with_the_hole_e": [2.48, 2.98], "species'_gain_of_bader_electrons_with_the_hole": 0.37, "correction_for_the_hole's_images_already_included_eV": 2.27}}, {"line": "O 1s", "atom": "O2", "which_is": "O in AlHO, bonded to H and Al", "atoms_like_it_with_itself": 1, "bond_lengths_ang": {"H": [0.96], "Al": [1.72]}, "height_over_the_clean_face's_outermost_heavy_atom_ang": 2.4, "binding_energy_eV": {"r²SCAN": 535.48, "HSE06": 535.42, "PBEsol": 535.5}, "shifts": [{"from": "the substrate's own line", "eV": {"r²SCAN": 1.24, "HSE06": 1.27, "PBEsol": 1.16}, "initial-state_part_in_r²SCAN_eV": -0.06, "final-state_part_in_r²SCAN_eV": 1.3}, {"from": "free H2O's O bonded to 2 H", "eV": {"r²SCAN": -4.42, "HSE06": -4.48, "PBEsol": -4.4}, "initial-state_part_in_r²SCAN_eV": -2.38, "final-state_part_in_r²SCAN_eV": -2.04}], "in_r²SCAN": {"bader_charge_without_and_with_the_hole_e": [-1.46, -0.81], "species'_gain_of_bader_electrons_with_the_hole": 0.13, "correction_for_the_hole's_images_already_included_eV": 2.5}}, {"line": "O 1s", "atom": "O3", "which_is": "surface O bonded to H and 2 Al, and to Al of the species", "atoms_like_it_with_itself": 1, "bond_lengths_ang": {"H": [0.97], "Al": [1.88, 2.11], "species Al": [1.86]}, "height_over_the_clean_face's_outermost_heavy_atom_ang": 0.1, "binding_energy_eV": {"r²SCAN": 537.06, "HSE06": 536.99, "PBEsol": 537.0}, "shifts": [{"from": "the substrate's own line", "eV": {"r²SCAN": 2.82, "HSE06": 2.83, "PBEsol": 2.66}, "initial-state_part_in_r²SCAN_eV": 1.95, "final-state_part_in_r²SCAN_eV": 0.87}], "in_r²SCAN": {"bader_charge_without_and_with_the_hole_e": [-1.52, -0.93], "correction_for_the_hole's_images_already_included_eV": 2.18}}, {"line": "O 1s", "atom": "O4", "which_is": "surface O bonded to 2 Al, and to Al of the species", "atoms_like_it_with_itself": 2, "bond_lengths_ang": {"Al": [1.79, 1.88], "species Al": [1.73]}, "height_over_the_clean_face's_outermost_heavy_atom_ang": 0.0, "binding_energy_eV": {"r²SCAN": 534.1, "HSE06": 534.02, "PBEsol": 534.21}, "shifts": [{"from": "the substrate's own line", "eV": {"r²SCAN": -0.14, "HSE06": -0.14, "PBEsol": -0.13}, "initial-state_part_in_r²SCAN_eV": -0.65, "final-state_part_in_r²SCAN_eV": 0.51}], "in_r²SCAN": {"bader_charge_without_and_with_the_hole_e": [-1.65, -0.92], "range_of_the_like_atoms'_initial-state_shifts_from_this_one_eV": [0.0, 0.08], "correction_for_the_hole's_images_already_included_eV": 2.16}}], "agreement_of_the_functionals": {"shifts_whose_sign_they_agree_on": 5, "shifts_whose_sign_they_disagree_on": 0, "other_shifts_within_0.1_eV_of_zero_in_one_or_more": 1, "their_mean_span": "0.10 eV, or 4% of the shifts' mean size"}, "clean_face's_top_atoms'_binding_energies_in_r²SCAN_eV": ["O bonded to H and 2 Al, 0.0 Å deep: 535.89", "Al bonded to 6 O, 0.9 Å deep: 77.47", "Al bonded to 6 O, 1.2 Å deep: 77.80", "O bonded to 4 Al, 2.2 Å deep: 534.48"], "structure": {"about": "In Å, with z along the outward normal. The atoms with lines are numbered, and the rest of the species and the slab's nearest atoms follow.", "cell_ang": [[12.576, 0.0, 0.0], [-6.288, 10.891, 0.0], [0.0, 0.0, 20.0]], "atoms": ["Al1 0.00 0.00 0.00", "O2 0.05 -0.02 1.72", "O3 1.67 -0.57 -0.59", "O4 -0.17 1.57 -0.69", "H -0.21 -0.81 2.20", "H 2.11 -1.06 0.12", "O -1.17 -1.09 -0.70", "Al -1.68 2.04 -1.54", "Al 0.98 2.52 -1.84", "Al 2.83 0.52 -1.59", "Al 1.92 -2.15 -1.97", "O 0.78 -2.94 -0.66", "H 0.94 3.67 0.19", "O -0.58 2.98 -2.82", "O 0.74 4.01 -0.68", "O 3.29 -2.62 -0.70", "O 2.41 2.01 -0.67", "O 3.08 -0.97 -2.81", "O -1.42 0.57 -2.84", "O 1.42 0.92 -2.80", "O 4.33 -0.01 -0.72", "H -2.63 0.74 0.23", "O -2.85 0.92 -0.69", "H 4.06 -2.03 -0.68", "O -2.13 3.58 -0.67", "O 0.34 -1.68 -2.83", "H -1.36 4.17 -0.63", "H 4.48 0.26 0.19", "Al -0.79 -2.63 -1.53"]}, "run_times": ["the ground state of a slab in VASP, in PBEsol and then r²SCAN and then HSE06, with its answer to a field (155 atoms): 1,515 s on 16 vCPUs (AMD EPYC).", "a core hole of a slab in VASP, in PBEsol and then r²SCAN and then HSE06, 4 runs (155 atoms): 696 to 1,080 s each on 16 vCPUs (AMD EPYC, Intel Xeon)."]}